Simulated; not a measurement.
{"formula": "Tl2Hg2PdCl8", "space_group": "C2/m", "property": "infrared spectrum", "method": {"name": "r²SCAN+rVV10, from the harmonic vibrations at Γ and the Born charges, with the response to a field in r²SCAN", "program": "dft", "known_error": "In our tests of r²SCAN on 200 measured infrared and Raman lines of 41 crystals, half of the frequencies were within 1.6% and nine in ten within 7%, soft ones worst, but no intensity was compared with a measurement."}, "notes": ["By symmetry, the optical modes are 11Ag + 7Bg, seen in Raman spectra alone; and 7Au + 11Bu, seen in infrared spectra alone.", "Only a few kinds of bond are examined in naming a mode's motion, so it may also stretch others.", "The lines are at their harmonic, transverse frequencies. Stability away from Γ wasn't calculated. Intensities are areas, averaged over directions and for a mole of the formula as it's written. A relative one has the largest as 100, and is null where symmetry forbids the line. Brackets give the direction of the field that is absorbed. Only the main shares of the kinetic energy are given.", "The values leave out spin–orbit coupling.", "The remaining notes are on the crystal's structure and ground state.", "In our tests on compounds of Rh, Ir, Pd, Pt or Au with oxygen or a halogen, the gap in r²SCAN+rVV10 was typically 30 to 50% narrower than HSE06's, which may itself be too wide."], "values": {"infrared_active_lines": 18, "strongest_line_cm-1": 327, "its_intensity_km_per_mol": 324, "total_intensity_km_per_mol": 1166, "highest_polar_longitudinal_frequency_cm-1": 347, "lines": [{"frequency_cm-1": 28, "symmetry": "Bg", "relative_intensity": null, "raman_active": true, "kinetic_energy": "Hg 90%"}, {"frequency_cm-1": 32, "symmetry": "Bg", "relative_intensity": null, "raman_active": true, "kinetic_energy": "Tl 94%"}, {"frequency_cm-1": 34, "symmetry": "Au (∥ b)", "relative_intensity": 0, "raman_active": false, "kinetic_energy": "Hg 50%, Tl 40%"}, {"frequency_cm-1": 34, "symmetry": "Ag", "relative_intensity": null, "raman_active": true, "kinetic_energy": "Tl 88%"}, {"frequency_cm-1": 38, "symmetry": "Bu (⊥ b)", "relative_intensity": 5, "raman_active": false, "kinetic_energy": "Tl 51%, Hg 35%"}, {"frequency_cm-1": 40, "symmetry": "Ag", "relative_intensity": null, "raman_active": true, "kinetic_energy": "Tl 66%, Hg 32%"}, {"frequency_cm-1": 45, "symmetry": "Bu (⊥ b)", "relative_intensity": 0, "raman_active": false, "kinetic_energy": "Tl 54%, Hg 42%"}, {"frequency_cm-1": 51, "symmetry": "Au (∥ b)", "relative_intensity": 43, "raman_active": false, "kinetic_energy": "Cl 49%, Pd 21%, Tl 20%"}, {"frequency_cm-1": 55, "symmetry": "Ag", "relative_intensity": null, "raman_active": true, "kinetic_energy": "Hg 55%, Tl 41%"}, {"frequency_cm-1": 61, "symmetry": "Bu (⊥ b)", "relative_intensity": 42, "raman_active": false, "kinetic_energy": "Pd 39%, Cl 37%, Tl 15%"}, {"frequency_cm-1": 61, "symmetry": "Au (∥ b)", "relative_intensity": 0, "raman_active": false, "kinetic_energy": "Cl 79%"}, {"frequency_cm-1": 62, "symmetry": "Ag", "relative_intensity": null, "raman_active": true, "kinetic_energy": "Hg 76%, Cl 22%"}, {"frequency_cm-1": 65, "symmetry": "Bu (⊥ b)", "relative_intensity": 48, "raman_active": false, "kinetic_energy": "Cl 43%, Pd 29%, Hg 18%"}, {"frequency_cm-1": 74, "symmetry": "Bg", "relative_intensity": null, "raman_active": true, "kinetic_energy": "Cl 98%"}, {"frequency_cm-1": 84, "symmetry": "Bg", "relative_intensity": null, "raman_active": true, "kinetic_energy": "Cl 94%"}, {"frequency_cm-1": 85, "symmetry": "Bg", "relative_intensity": null, "raman_active": true, "kinetic_energy": "Cl 96%"}, {"frequency_cm-1": 87, "symmetry": "Au (∥ b)", "relative_intensity": 10, "raman_active": false, "kinetic_energy": "Cl 93%"}, {"frequency_cm-1": 91, "symmetry": "Ag", "relative_intensity": null, "raman_active": true, "kinetic_energy": "Cl 95%"}, {"frequency_cm-1": 103, "symmetry": "Ag", "relative_intensity": null, "raman_active": true, "kinetic_energy": "Cl 96%"}, {"frequency_cm-1": 103, "symmetry": "Bu (⊥ b)", "relative_intensity": 1, "raman_active": false, "kinetic_energy": "Cl 91%"}, {"frequency_cm-1": 113, "symmetry": "Bg", "relative_intensity": null, "raman_active": true, "kinetic_energy": "Cl 96%"}, {"frequency_cm-1": 115, "symmetry": "Bu (⊥ b)", "relative_intensity": 35, "raman_active": false, "kinetic_energy": "Cl 71%, Pd 26%"}, {"frequency_cm-1": 119, "symmetry": "Au (∥ b)", "relative_intensity": 0, "raman_active": false, "kinetic_energy": "Cl 99%"}, {"frequency_cm-1": 152, "symmetry": "Bu (⊥ b)", "relative_intensity": 14, "raman_active": false, "kinetic_energy": "Cl 70%, Pd 29%"}, {"frequency_cm-1": 153, "symmetry": "Ag", "relative_intensity": null, "raman_active": true, "kinetic_energy": "Cl 100%"}, {"frequency_cm-1": 165, "symmetry": "Au (∥ b)", "relative_intensity": 8, "raman_active": false, "kinetic_energy": "Cl 92%"}, {"frequency_cm-1": 184, "symmetry": "Ag", "relative_intensity": null, "raman_active": true, "kinetic_energy": "Cl 100%"}, {"frequency_cm-1": 196, "symmetry": "Bu (⊥ b)", "relative_intensity": 14, "raman_active": false, "kinetic_energy": "Cl 89%"}, {"frequency_cm-1": 272, "symmetry": "Bg", "relative_intensity": null, "raman_active": true, "kinetic_energy": "Cl 100%", "motion": "stretches Pd–Cl"}, {"frequency_cm-1": 282, "symmetry": "Ag", "relative_intensity": null, "raman_active": true, "kinetic_energy": "Cl 100%", "motion": "stretches Hg–Cl"}, {"frequency_cm-1": 290, "symmetry": "Bu (⊥ b)", "relative_intensity": 1, "raman_active": false, "kinetic_energy": "Cl 100%", "motion": "stretches Hg–Cl"}, {"frequency_cm-1": 310, "symmetry": "Ag", "relative_intensity": null, "raman_active": true, "kinetic_energy": "Cl 100%", "motion": "stretches Pd–Cl"}, {"frequency_cm-1": 326, "symmetry": "Au (∥ b)", "relative_intensity": 29, "raman_active": false, "kinetic_energy": "Cl 57%, Pd 43%", "motion": "stretches Pd–Cl"}, {"frequency_cm-1": 327, "symmetry": "Bu (⊥ b)", "relative_intensity": 100, "raman_active": false, "kinetic_energy": "Cl 66%, Pd 22%", "motion": "stretches Pd–Cl and Hg–Cl"}, {"frequency_cm-1": 340, "symmetry": "Bu (⊥ b)", "relative_intensity": 10, "raman_active": false, "kinetic_energy": "Cl 70%, Pd 17%", "motion": "stretches Hg–Cl and Pd–Cl"}, {"frequency_cm-1": 345, "symmetry": "Ag", "relative_intensity": null, "raman_active": true, "kinetic_energy": "Cl 78%, Hg 22%", "motion": "stretches Hg–Cl"}]}, "structure": {"cell": {"a": 11.287, "b": 6.633, "c": 9.571, "beta": 108.74}, "sites": [["Tl", "4i", 0.3983, 0, 0.1663], ["Hg", "4i", 0.134, 0, 0.4029], ["Pd", "2a", 0, 0, 0], ["Cl", "4i", 0.0849, 0, 0.6959], ["Cl", "4i", 0.3517, 0, 0.5068], ["Cl", "8j", 0.138, 0.2431, 0.1305]], "relaxed_in": "r²SCAN+rVV10", "starting_structure": "a measured one from the Crystallography Open Database"}, "ground_state": {"method": "r²SCAN+rVV10", "program": "dft", "energy_above_hull_meV_per_atom": 0, "magnetic_order": "none"}, "notes_on_the_results": {"notes": ["The Born charges, as means over directions and each element's atoms, are 1.92 for Tl, 2.14 for Hg, 0.99 for Pd and −1.14 for Cl. A line's dipole needn't follow from the mean Born charges, since their principal values run from 1.49 to 2.55 for Hg, from 0.28 to 1.43 for Pd and from −1.58 to −0.81 for Cl."]}, "run_times": {"this_property": ["r²SCAN+rVV10 finite-difference Γ-point phonons with their ground state (13 atoms, 48 k-points): 97 s on 16 vCPUs (AMD EPYC).", "r²SCAN DFPT permittivity and Born charges with their ground state (13 atoms, 48 k-points, further k-points of its own for the field's response): 27 s on 16 vCPUs (AMD EPYC).", "Together these used 33 vCPU-minutes."]}}